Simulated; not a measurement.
{"film": "amorphous In–Ga–Zn oxide (In:Ga:Zn = 1:3:6)", "defect": "one added H", "method": "Plane-wave PAW DFT in VASP 6.6.1, with the potentials In_d, Ga_d_GW, Zn, O and H, at 450 eV, in a periodic amorphous cell of about 72 metal atoms, made self-consistent at the one k-point (¼, ¼, ¼). Each run begins with a rough one in PBEsol, which in a charged cell gives a BRMIX warning, as it starts from neutral atoms. Every run is a single point at a structure that r²SCAN relaxed in our DFT code, in a cell that a learned potential had quenched. A defect's structure is a minimum from a search about one site. It needn't be the lowest there, nor its charge the stable one. The cell has one defect for about 100 O, and a uniform background cancels any charge. Its O are matched to the perfect film's by the least movement, which also names any vacant site, and a distance from the defect is from the nearest of that site and its H. r²SCAN and LAK are meta-GGAs, and HSE06 is a screened hybrid. A quadrupole coupling, as NMR sees it, is C_Q = eQV_zz/h, where V_zz is the largest principal value in size of the electric field gradient at the nucleus, with the atoms at rest and no spin. η is that tensor's asymmetry, from 0 to 1, and near 1 the sign of C_Q means little. Q is 2.85783 for ²H, −25.58 for ¹⁷O, 772 for ¹¹⁵In, 107 for ⁷¹Ga and 122 for ⁶⁷Zn, in mb (Pyykkö, Mol. Phys. 116, 1328, 2018), the last good to 8%. The cores are frozen, so their polarisation is left out. The atoms described are any H, any hydroxyl's O, the nearest metal to any H on metal and, where electrons are trapped, the nearby metal or pair of metals whose spheres gain most s electrons in r²SCAN. Beside an H, those must also match the metals that hold the electrons in our DFT code. If that leaves no O or no metal, the most changed one is added, which is that within 4 Å whose 1s level the defect moves most, up or down. In, Ga and Zn count as bonded to O within 2.65, 2.35 and 2.5 Å, and to H within 2.45, 2.2 and 2.25, and H to O within 1.3.", "film's_making": "The film is modelled by 8 cubic, periodic and stoichiometric cells of 154 atoms, with no surface and no hydrogen of their own. A learned potential cooled each from a melt, at 10 K/ps from 1,900 to 700 K, at no pressure. r²SCAN relaxed the cells to zero pressure, though a cube keeps a shear stress of about 1 GPa, and aged them: it put a vacancy (neutral, and +2) or a proton at each O, or a hydride beside each metal atom, relaxed, undid that and relaxed again, and kept any form that was over 0.04 eV lower with no O–O or metal–metal bond. A wider search can still find lower ones. A sputtered or ALD film isn't made so, and its structure may differ.", "known_errors": "Against PySCF's r²SCAN with all electrons in 11 small molecules, the gradients at In, Ga and Zn were on average 10 to 12% too small with the usual potentials, and 2 to 4% with semicore ones, which free the next s and p shells. With either they were about 4% too small at O, and 3% too large at H. In four cells of amorphous InGaZnO₄, semicore potentials raised In's by 10%, Ga's by 9% and Zn's by 4%. No value here is corrected for that. In five defects' cells with the usual potentials, a cutoff of 600 eV or four k-points moved an element's in r²SCAN by under 1% on average. No larger cell was tried, and no second code has repeated a film.", "lab_check": "Against seven measured couplings of Zn, Ga and O in crystalline oxides and hydroxides, r²SCAN's median miss was 20%, which misses our bar of 15%, LAK's 20% and HSE06's 18%. r²SCAN's were 20 to 26% too small at three Ga, 43% at the one Zn, and up to 17% too large at three O. With semicore potentials, which we tried afterwards, its median miss was 18%. We found none at In or H, or in a film.", "series": "Quadrupole couplings: added H atoms in amorphous In–Ga–Zn oxide (In:Ga:Zn = 1:3:6)", "cell": {"name": "cell 6, site 73", "atoms_with_no_defect": "In7 Ga21 Zn42 O84", "side_Å": 12.43, "film's_density_g/cm³": 5.44}, "charge": "−1", "hydrogen_is": "a hydroxyl", "atoms_within_4_Å_of_the_defect_or_described_below,_by_their_numbers_in_this_cell,_xyz_in_Å": "H 154: 0.00 0.00 0.00; O 73: -0.91 0.36 0.07; O 83: 1.47 -1.12 -0.35; Zn 58: -1.27 0.46 2.01; Ga 15: -2.04 -0.52 -1.21; Ga 16: 2.23 0.38 -1.30; O 139: 0.77 1.06 -2.36; O 143: 2.14 1.67 0.08; Ga 26: 0.55 -2.44 -1.26; O 117: 0.53 0.45 2.73; O 115: -0.82 -1.57 -2.23; Zn 50: 2.21 1.10 1.93; Zn 42: -1.54 2.46 -1.22; O 113: -1.45 -1.42 2.60; Zn 59: 0.52 -1.52 2.98; O 98: -2.48 1.01 -2.08; Zn 49: 0.18 -0.33 -3.46; Zn 54: 3.07 -1.64 0.88; O 106: -3.20 -1.62 -0.40; Ga 19: 1.58 3.40 -0.11; Zn 53: -2.80 -2.18 1.40; O 147: 0.32 3.53 -1.49; O 122: -0.28 -3.81 -0.47; O 85: -3.09 1.10 2.11; O 109: 2.02 -2.44 2.33; Zn 41: 3.96 0.25 -2.90", "about_this_form": ["Its H is bonded as at charge +1, and metals nearby trap the two further electrons. Except in Ga-rich films with no In, such forms nearly always lie over their site's form at +1 in HSE06, even with the Fermi level at the conduction edge."], "nuclei": [{"nucleus": "²H of atom 154", "is": "a hydroxyl's H", "neighbours_(and_how_many_O_each_metal_has)": "nearest O at 0.980 and 1.89 Å; its O has Ga at 1.92 Å (4 O), Zn at 1.98 Å (4 O)", "C_Q_MHz": {"r²SCAN": 0.246, "LAK": 0.246, "HSE06": 0.247}, "η": {"r²SCAN": 0.06, "LAK": 0.07, "HSE06": 0.06}}, {"nucleus": "¹⁷O of atom 73", "is": "a hydroxyl's O", "neighbours_(and_how_many_O_each_metal_has)": "Ga at 1.92 Å (4 O), Zn at 1.98 Å (4 O); H at 0.980 Å", "from_the_defect_Å": 0.98, "in_the_perfect_film": "Ga at 1.87 Å (4 O), Ga at 1.95 Å (4 O), Zn at 1.99 Å (4 O), Zn at 2.33 Å (5 O)", "moved_from_there_Å": 0.34, "in_the_perfect_film_in_r²SCAN": {"C_Q_MHz": -3.04, "η": 0.82}, "C_Q_MHz": {"r²SCAN": -5.31, "LAK": -5.56, "HSE06": -5.36}, "η": {"r²SCAN": 0.86, "LAK": 0.77, "HSE06": 0.88}}, {"nucleus": "⁷¹Ga of atom 16", "is": "a metal with a share of the trapped electrons", "neighbours": "O at 1.89, 1.93 and 1.94 Å; nearest metal Zn at 2.36 Å", "from_the_defect_Å": 2.61, "in_the_perfect_film": "O at 1.82, 1.83, 1.87 and 1.90 Å; nearest metal Ga at 3.05 Å", "moved_from_there_Å": 1.32, "s_electrons_gained_in_r²SCAN": 0.15, "in_the_perfect_film_in_r²SCAN": {"C_Q_MHz": -10.8, "η": 0.92}, "C_Q_MHz": {"r²SCAN": -26.3, "LAK": -28.0, "HSE06": -28.0}, "η": {"r²SCAN": 0.18, "LAK": 0.17, "HSE06": 0.17}}, {"nucleus": "⁶⁷Zn of atom 41", "is": "a metal with a share of the trapped electrons", "neighbours": "O at 1.99, 2.04 and 2.09 Å; nearest metal Ga at 2.36 Å", "from_the_defect_Å": 4.92, "in_the_perfect_film": "O at 1.91, 1.92, 1.94 and 2.50 Å; nearest metal Zn at 2.98 Å", "moved_from_there_Å": 0.25, "s_electrons_gained_in_r²SCAN": 0.09, "in_the_perfect_film_in_r²SCAN": {"C_Q_MHz": 36.2, "η": 0.24}, "C_Q_MHz": {"r²SCAN": 30.6, "LAK": 31.3, "HSE06": 31.1}, "η": {"r²SCAN": 0.5, "LAK": 0.52, "HSE06": 0.55}}], "other_atoms_within_4_Å": {"columns": "the atom (and its neighbours), its distance from the defect in Å, C_Q in MHz in the perfect film in r²SCAN, the same here in r²SCAN, LAK and HSE06, and η here in r²SCAN", "rows": ["O 83 (Ga2Zn) 1.89 5.83 -3.94 -3.75 -4.15 0.93", "Zn 58 (4 O) 2.42 23.3 19.3 19.4 -20.2 0.99", "Ga 15 (4 O) 2.43 -29.7 -25.7 -25.8 -26.9 0.64", "O 139 (Ga2Zn, was Ga2Zn2) 2.70 -2.65 4.08 3.86 4.31 0.61", "O 143 (Ga2Zn) 2.72 4.26 4.97 4.64 5.14 0.47", "Ga 26 (4 O) 2.80 -19.4 -18.5 -18.6 -19.5 0.35", "O 117 (Zn4) 2.82 -1.71 -1.87 -1.86 -1.85 0.67", "O 115 (Ga2Zn2) 2.84 -1.68 -1.92 -1.86 -2.04 0.55", "Zn 50 (4 O) 3.14 -15.6 -14.0 -14.2 -14.5 0.76", "Zn 42 (4 O, was 5 O) 3.15 -17.8 -18.6 -18.9 -19.3 0.56", "O 113 (GaZn3) 3.29 2.94 2.51 2.37 2.61 0.62", "Zn 59 (4 O) 3.38 -25.2 -26.9 -27.1 -28.1 0.80", "O 98 (GaZn2) 3.39 4.04 3.86 3.58 4.02 0.55", "Zn 49 (4 O) 3.48 15.4 -19.4 -19.6 -20.2 0.56", "Zn 54 (4 O) 3.59 16.7 -17.8 -18.0 -18.5 0.72", "O 106 (GaZn2) 3.61 4.36 4.15 3.92 4.30 0.83", "Ga 19 (4 O) 3.75 -16.2 -14.0 -14.0 -14.8 0.69", "Zn 53 (4 O) 3.81 -22.3 20.6 20.9 21.0 0.89", "O 147 (InGa2Zn) 3.85 -1.62 -1.94 -1.86 -2.02 0.09", "O 122 (InGaZn) 3.85 4.77 4.62 4.27 4.85 0.87", "O 85 (Ga2Zn) 3.90 5.35 5.30 4.89 5.50 0.82", "O 109 (GaZn2) 3.93 5.19 5.06 4.63 5.28 0.29"]}, "run_times": ["r²SCAN ground state, with core levels and field gradients, in VASP, 2 runs (154 to 155 atoms): 434 to 485 s each on 16 vCPUs (Intel Xeon).", "LAK ground state, with core levels and field gradients, in VASP (155 atoms): 684 s on 16 vCPUs (Intel Xeon).", "HSE06 ground state, with core levels and field gradients, in VASP (155 atoms): 1,973 s on 16 vCPUs (Intel Xeon)."]}